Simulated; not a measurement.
{"formula": "PdSb2O4", "space_group": "P4/ncc", "property": "optical response and colour of a metal", "method": {"name": "r²SCAN", "program": "dft", "known_error": "In our tests on 21 metals, its reflectance near 633 nm missed the measured one by 4 percentage points in the median, but by 19 to 28 in copper, TiN and AuAl₂, and in an earlier test by 38 in VN."}, "notes": ["The spectrum is that of independent particles, without local fields or spin–orbit coupling. The free electrons' damping isn't calculated, but taken as 0.1 eV. The transitions between bands are smeared by 0.1 eV, and their lifetimes, which would smooth peaks and dips, are left out.", "A reflectance is a flat surface's at normal incidence, and the colour is that of its mirror reflection in daylight. They and ε are means over polarisations. The film is free-standing and has that mean ε, and the sunlight is AM1.5G. The sphere is far smaller than the wavelength, and a value for a range is a mean over photon energy.", "The lowest plasmon is taken as the first energy at which ε₁ rises through zero with an ε₂ under 2, or under 5 if that zero is sharp. The strongest peak of energy loss can lie far higher."], "structure": {"origin_choice": 2, "cell": {"a": 8.861, "c": 5.578}, "sites": [["Pd", "4c", 0.25, 0.25, 0.0701], ["Sb", "8f", 0.0745, 0.9255, 0.25], ["O", "16g", 0.0595, 0.1223, 0.0713]], "relaxed_in": "r²SCAN", "starting_structure": "a calculated one from the Open Quantum Materials Database"}, "values": {"unscreened_plasma_energy_of_free_electrons_eV": 0.83, "least_unscreened_plasma_energy_over_polarisations_eV": 0.75, "polarisation_of_plasmon_and_onset": "along c", "lowest_plasmon_eV": 0.44, "interband_onset_eV": null, "width_of_clear_window_above_plasmon_eV": 0.23, "reflectance_percent": {"450 nm": 21, "550 nm": 21, "633 nm": 21, "650 nm": 21}, "permittivity_at_633_nm": {"ε1": 7.1, "ε2": 1.0}, "interband_ε2": {"0.5 eV": 0.05, "0.75 eV": 1.3, "1 eV": 1.2, "1.25 eV": 0.55, "1.5 eV": 0.36, "2 eV": 1.1, "3 eV": 2.1, "5 eV": 6.6}, "colour_CIELAB": {"L*": 53, "a*": 0, "b*": 1, "C*": 1}, "sunlight_absorbed_by_an_opaque_piece_percent": 81, "daylight_through_a_10_nm_film_percent": 77, "width_of_hyperbolic_range_eV": 0.0, "absorption_of_a_small_sphere_in_water_um2_per_um3": {"400 to 700 nm": 4.1, "700 to 1350 nm": 1.0}, "mean_interband_ε2_from_800_to_2500_nm": 0.77}, "ground_state": {"method": "r²SCAN", "program": "dft", "energy_above_hull_meV_per_atom": 125, "magnetic_order": "none"}, "notes_on_the_results": {"notes": ["The free electrons' plasma energy is 0.83 eV (0.7 across c and 1.0 along c). The plasmon is given for light polarised along c, where the crystal conducts best. With the transitions between bands, the lowest plasmon lies at 0.44 eV, where that polarisation's ε₁ rises through zero and ε₂, with the free electrons' part, is 1.4. By axis, the lowest plasmons are: none under 8 eV (a zero at 0.27 eV is too damped) across c and 0.44 eV along c.", "Up to 8 eV, the mean ε₂ of the transitions between bands has local peaks of 1.7 at 0.9 eV, 2.1 at 2.9 eV, 8.3 at 4.7 eV and 5.9 at 6.5 eV. For light polarised along c, the ε₂ of the transitions between bands is already over 1 at 0.3 eV, the lowest energy that is looked at, so no onset is given. But it falls under 1 higher up. Counting only energies below 5 eV, it stays there longest from 1.08 eV, and that stretch ends at 1.79 eV. It stays under 1 from the plasmon up to 0.67 eV, which is a clear window of 0.23 eV.", "Between 0.5 and 5 eV, a small sphere of it in water absorbs with its most prominent peak at 3.04 eV, where its cross-section for each volume is 6.2 μm² per μm³ and ε is 6.8 + 2.4i for the polarisation that absorbs most. By 5 eV that cross-section has risen further, to 35. The sphere's plasmon needs ε₁ near −3.5 and a small ε₂.", "From 7.81 eV to 8 eV, the highest that is looked at, ε₁ is negative for one polarisation and positive for another, and that is the widest of several such stretches. But to count as hyperbolic it has to be larger in size than ε₂ in both, and no such range is 0.05 eV wide. Within that stretch it comes nearest at 7.96 eV, where ε is 0.33 + 4.0i across c and −0.15 + 4.1i along c."]}, "run_times": {"this_property": ["r²SCAN single point with independent-particle optics (28 atoms, 144 k-points, 36-point k-mesh for the optics, 298 bands, k·p interpolation between the k-points): 47 s on 16 vCPUs (AMD EPYC)."]}}